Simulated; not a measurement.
{"reaction": "Ni(Me-amd)2 + H2O → Ni(OH)(Me-amd) + HMe-amd", "what": "Exchange of Me-amd in bis(N,N'-dimethylacetamidinato)nickel with H2O, in the gas", "ligands": {"Me-amd": "N,N'-dimethylacetamidinato", "OH": "hydroxo"}, "about": "Each species is calculated as one uncharged molecule in vacuum, in its lowest form found, whatever its form in a real solid, liquid or vapour. Molecules are chosen to fill series, and some have never been made.", "series": ["Exchange of Me-amd in M(Me-amd)2 with H2O, in the gas", "Exchange of X in NiX2 with H2O, in the gas"], "method": {"program": "The DFT code, in Gaussian basis sets, with all electrons and scalar relativity (X2C).", "structures": "Shapes, conformers and spins were searched with the learned potential OrbMol-v2. The lowest few of each spin were then relaxed in PBE0-D3(BJ), which also gave the harmonic vibrations. That used x2c-TZVPPall on C and H, and the energies' basis on other atoms.", "energies": "Single points on those structures, each with a search for lower electronic states, in x2c-TZVPPall (quadruple zeta from K on) with added diffuse functions, and with no counterpoise correction. Open shells are unrestricted, and so is a singlet where that lowers it. Each species has the spin that is lowest in ωB97M-V, which is the main method. ωB97M(2) is a double hybrid. Its second-order term can fail badly for a partly filled d shell, above all in the first row.", "CCSD(T)": "On restricted Hartree–Fock orbitals, in x2c-TZVPPall, plus MP2's change on going to x2c-QZVPPall with added diffuse functions. Hf to Hg instead have cc-pwCVTZ-PP and cc-pwCVQZ-PP, with core potentials. The valence is correlated, with any shells just under it, and the rest is frozen. It isn't extrapolated to a complete basis.", "thermal_terms": "An ideal gas at 1 bar, of rigid rotors with PBE0-D3(BJ)'s unscaled harmonic vibrations. The entropy of modes under about 100 cm⁻¹ is damped by Grimme's formula. Only one conformer counts, so entropies and free energies of floppy molecules are rough. All the methods share these terms, and the spin–orbit shift.", "charges_and_bond_orders": "Intrinsic charges and spin populations come from the DFT code's own form of intrinsic atomic orbitals, and bond orders are Wiberg–Mayer indices in similar orbitals.", "spin_orbit_coupling": "Only degenerate radicals' first-order lowering is counted, from their PBE0 orbitals, or for a free atom from the DFT code's built-in PBE atom."}, "check_against_measurements": "This reaction counts as unchecked, as the check had too few cases like it. On 30 measured exchange enthalpies (nearly all the mean, per ligand, of replacing all of a centre's halides, methyls or hydrides with HF or water), ωB97M-V is off by a mean of 5 kJ/mol (11%), and passes the marks that were set beforehand.", "check_of_the_search": "Of 139 random reactions that were searched again, with 2.5 times the effort and other random starts, 0 of 263 species and 2 of 32 saddles came out over 4 kJ/mol lower. The largest fall in a barrier was 41 kJ/mol (13%). The reaction enthalpies moved by a mean of 0.1 kJ/mol (0.04%). That leaves out 1 whose repeat hadn't ended.", "doubts": ["Some of these results are doubtful; see the notes after them."], "products_less_reactants": {"enthalpy_at_298_K_kJ_per_mol": {"ωB97M-V": 62.2, "PBE0-D3(BJ)": 62.4, "r²SCAN-D4": 72.8, "ωB97M(2)": 123.0, "CCSD(T)": 100.8}, "agreement": "The 5 values agree on its sign. They span 61 kJ/mol, or 98% of ωB97M-V's.", "its_parts_kJ_per_mol": {"ωB97M-V electronic energy": 61.4, "spin–orbit shift": 0.0, "PBE0-D3(BJ) zero-point energy": 4.6, "heating to 298 K": -3.7}, "PBE0-D3(BJ)_entropy_at_298_K_J_per_mol_K": 63, "ωB97M-V_Gibbs_energy_at_1_bar_kJ_per_mol": {"298 K": 44, "500 K": 27, "700 K": 10}, "D3(BJ)_dispersion's_part_of_PBE0's_value_kJ_per_mol": 10.8}, "barrier": {"path": "One step, in the reactant's spin, in which one molecule of the co-reactant binds to the centre, and passes a hydrogen to the leaving ligand's donor atom. No other mechanism was searched, and one may be faster. No saddle in the product's spin was searched, nor the crossing to it, so the real rate may be higher or lower by powers of ten. Any complex of the two reactants isn't calculated here. Where a Lewis acid meets a base such as NH3 or H2O, the barrier from their complex can be higher by 100 kJ/mol or more.", "search": "It's the lowest found in 24 tries with the learned potential OrbMol-v2, refined in PBE0-D3(BJ). Only the potential's own saddle, which lies close by, was followed downhill to both sides.", "check_against_measurements": "This kind of step is unchecked, as the check had no such case. A check on 9 measured activation energies (of β-hydride elimination from alkyls of B, Al and Ga, and of the decay of SiH4, Si2H6 and GeH4) missed its marks, as only 5 gave a saddle in PBE0. With ωB97M-V added for such saddles, 9 of the same cases give one, and ωB97M-V is off by a mean of 10 kJ/mol (6.3%), and most on Si2H6, whose saddle lies under its products. Its changes between like molecules are 83% off, and too few are clear for a verdict.", "notes": ["The saddle is a singlet, and leads to products of that spin or to their complex. Reaching the triplet product needs a change of spin, and a saddle in that spin may lie lower.", "In enthalpy the saddle lies below the separate products, so parting those takes more than this barrier."], "from_the_separate_reactants_to_the_saddle_without_tunnelling": {"enthalpy_at_298_K_kJ_per_mol": {"ωB97M-V": 24.0, "PBE0-D3(BJ)": 19.1, "r²SCAN-D4": 24.9, "ωB97M(2)": 58.6, "CCSD(T)": 42.3}, "agreement": "The 5 values agree on its sign. They span 40 kJ/mol, or 164% of ωB97M-V's.", "its_parts_kJ_per_mol": {"ωB97M-V electronic energy": 22.0, "spin–orbit shift": 0.0, "PBE0-D3(BJ) zero-point energy": 7.2, "heating to 298 K": -5.2}, "PBE0-D3(BJ)_entropy_at_298_K_J_per_mol_K": -144, "ωB97M-V_Gibbs_energy_at_1_bar_kJ_per_mol": {"298 K": 67, "500 K": 96, "700 K": 124}, "D3(BJ)_dispersion's_part_of_PBE0's_value_kJ_per_mol": -9.1}, "saddle_in_PBE0-D3(BJ)": {"imaginary_wavenumber_cm⁻¹": 130, "breaking": [{"bond": "O–H", "length_Å": 1.0, "order": 0.68}, {"bond": "Ni–N", "length_Å": 2.38, "order": 0.14}], "forming": [{"bond": "N–H", "length_Å": 1.714, "order": 0.16}, {"bond": "Ni–O", "length_Å": 2.237, "order": 0.16}], "moving_hydrogen's_intrinsic_charge_e": 0.37, "centre's_intrinsic_charge_e": 1.04, "atoms_Å": "Ni 0.000 0.000 0.000; C -2.876 -2.110 -0.927; N -1.937 -1.377 -0.121; C -1.290 -1.984 0.857; C -1.608 -3.385 1.283; N -0.314 -1.266 1.397; C 0.544 -1.771 2.430; H -3.738 -2.479 -0.354; H -3.266 -1.451 -1.703; H -2.427 -2.975 -1.433; H -1.119 -3.653 2.216; H -1.277 -4.085 0.512; H -2.685 -3.518 1.394; H 1.212 -0.973 2.753; H -0.011 -2.102 3.316; H 1.174 -2.609 2.100; C 3.173 -0.189 0.304; N 1.907 0.084 -0.303; C 1.727 0.978 -1.267; C 2.840 1.741 -1.906; N 0.444 1.089 -1.535; C -0.167 2.080 -2.362; H 3.950 -0.415 -0.436; H 3.543 0.638 0.927; H 3.083 -1.065 0.947; H 3.668 1.073 -2.147; H 2.519 2.245 -2.814; H 3.221 2.494 -1.211; H 0.507 2.454 -3.139; H -1.040 1.655 -2.862; H -0.519 2.938 -1.777; O -1.825 1.173 0.547; H -2.170 0.267 0.304; H -1.833 1.188 1.506"}}, "rates": {"method": "Transition-state theory for this one path, with no tunnelling or recrossing, for a free precursor molecule in 100 Pa of the co-reactant. It's capped where the step or its reverse would outrun the collisions of hard spheres 5 Å across. Where the two bind by over about 90 kJ/mol, most of the precursor can be held as their complex, and reacts more slowly than this. No saddle in the product's spin was searched, nor the crossing to it, so the real rate may be higher or lower by powers of ten. It's the forward rate alone, in the high-pressure limit, so a small molecule at a reactor's pressure can be far slower, and a surface far faster. The rates aren't checked against measurements, and an error of 10 kJ/mol changes one 8-fold at 300 °C. The methods share their entropies, whose error can be tenfold too, and isn't in the spread.", "200 °C": {"log10_of_the_rate_per_s": {"ωB97M-V": -0.1, "PBE0-D3(BJ)": 0.4, "r²SCAN-D4": -0.2, "ωB97M(2)": -4.0, "CCSD(T)": -2.2}, "spread_across_methods_in_powers_of_ten": 4.4, "in_ωB97M-V": {"set_by": "the saddle", "ΔH_kJ_per_mol": 24, "log10_of_the_prefactor_of_exp(−ΔH/RT)_per_s": 2.5}}, "300 °C": {"log10_of_the_rate_per_s": {"ωB97M-V": 0.4, "PBE0-D3(BJ)": 0.9, "r²SCAN-D4": 0.3, "ωB97M(2)": -2.7, "CCSD(T)": -1.2}, "spread_across_methods_in_powers_of_ten": 3.6, "in_ωB97M-V": {"set_by": "the saddle", "ΔH_kJ_per_mol": 24, "log10_of_the_prefactor_of_exp(−ΔH/RT)_per_s": 2.6}}, "400 °C": {"log10_of_the_rate_per_s": {"ωB97M-V": 0.8, "PBE0-D3(BJ)": 1.2, "r²SCAN-D4": 0.8, "ωB97M(2)": -1.8, "CCSD(T)": -0.6}, "spread_across_methods_in_powers_of_ten": 3.1, "in_ωB97M-V": {"set_by": "the saddle", "ΔH_kJ_per_mol": 25, "log10_of_the_prefactor_of_exp(−ΔH/RT)_per_s": 2.8}}}, "species": [{"species": "Ni(Me-amd)2", "name": "bis(N,N'-dimethylacetamidinato)nickel", "formula": "C8H18N4Ni", "spin": "singlet", "spins_tried": ["singlet", "triplet"], "electronic_energies_of_other_low_spins_over_this_one_kJ_per_mol": {"triplet": {"ωB97M-V": 23.8, "PBE0-D3(BJ)": 21.7, "r²SCAN-D4": 34.2, "ωB97M(2)": 81.8}}, "starts_relaxed": {"by the learned potential": 66, "by DFT, until clearly higher": 4}, "in_PBE0-D3(BJ)": {"bonds_to_the_centre": [{"ligand": "Me-amd", "count": 2, "binds": "by 2 of its 2 possible donor atoms", "distances_Å": {"Ni–N": [1.902, 1.902]}, "sum_of_those_bonds'_orders": 0.82, "ligand's_intrinsic_charge_e": -0.44}], "angles_degrees": {"N–Ni–N": [69, 111, 180]}, "centre's_charge_e": {"intrinsic": 0.88, "Bader": 0.95}, "dipole_moment_D": 0.0, "highest_filled_level_eV": -4.96, "orbital_gap_eV": 4.73, "zero_point_energy_kJ_per_mol": 689.1, "entropy_at_298_K_J_per_mol_K": 563, "strongest_harmonic_infrared_bands_[cm⁻¹,km/mol]": [[1264, 162], [1437, 204], [1615, 740], [2986, 422], [3051, 163]], "atoms_Å": "Ni 0.000 0.000 0.000; C -2.892 -0.872 -0.752; N -1.568 -1.049 -0.241; C -1.268 -1.743 0.843; C -2.209 -2.622 1.597; N -0.012 -1.497 1.174; C 0.594 -1.875 2.412; H -3.460 -0.107 -0.206; H -2.840 -0.555 -1.795; H -3.474 -1.799 -0.724; H -1.675 -3.418 2.112; H -2.946 -3.068 0.930; H -2.748 -2.039 2.348; H 0.347 -1.189 3.234; H 0.304 -2.884 2.725; H 1.680 -1.872 2.302; C 2.891 0.873 0.753; N 1.568 1.049 0.242; C 1.268 1.743 -0.842; C 2.209 2.623 -1.596; N 0.012 1.497 -1.174; C -0.594 1.876 -2.411; H 3.461 0.109 0.207; H 3.473 1.801 0.726; H 2.839 0.555 1.795; H 2.748 2.040 -2.347; H 1.674 3.419 -2.111; H 2.946 3.069 -0.929; H -0.303 2.884 -2.725; H -0.348 1.189 -3.233; H -1.680 1.873 -2.301"}}, {"species": "H2O", "name": "water", "formula": "H2O", "smiles": "O", "spin": "singlet"}, {"species": "Ni(OH)(Me-amd)", "name": "(N,N'-dimethylacetamidinato)(hydroxo)nickel", "formula": "C4H10N2NiO", "spin": "triplet", "⟨S²⟩_in_ωB97M-V": 2.008, "spins_tried": ["singlet", "triplet"], "electronic_energies_of_other_low_spins_over_this_one_kJ_per_mol": {"broken-symmetry singlet (a mixture of spins, with ⟨S²⟩ = 0.57 in ωB97M-V)": {"ωB97M-V": 38.7, "PBE0-D3(BJ)": 37.8, "r²SCAN-D4": 35.7, "ωB97M(2)": 17.8}}, "starts_relaxed": {"by the learned potential": 66, "by DFT, until clearly higher": 2}, "in_PBE0-D3(BJ)": {"bonds_to_the_centre": [{"ligand": "OH", "count": 1, "distances_Å": {"Ni–O": 1.763}, "bond_order": 0.64, "relaxed_force_constant_N_per_m": 332, "ligand's_intrinsic_charge_e": -0.64}, {"ligand": "Me-amd", "count": 1, "binds": "by 2 of its 2 possible donor atoms", "distances_Å": {"Ni–N": [1.895, 2.055]}, "sum_of_those_bonds'_orders": 0.77, "ligand's_intrinsic_charge_e": -0.52}], "angles_degrees": {"N–Ni–N": [67], "N–Ni–O": [122, 171]}, "centre's_charge_e": {"intrinsic": 1.16, "Bader": 1.14}, "centre's_intrinsic_spin_population": 1.64, "dipole_moment_D": 4.25, "highest_filled_level_eV": -5.95, "orbital_gap_eV": 4.17, "zero_point_energy_kJ_per_mol": 377.7, "entropy_at_298_K_J_per_mol_K": 454, "strongest_harmonic_infrared_bands_[cm⁻¹,km/mol]": [[650, 269], [1433, 148], [1520, 159], [1646, 288], [2996, 193]], "atoms_Å": "Ni 0.000 0.000 0.000; O -1.617 -0.422 -0.561; H -1.984 0.015 -1.327; C 2.535 -0.190 1.894; N 1.692 0.247 0.818; C 2.072 1.194 -0.056; C 3.402 1.866 0.016; N 1.143 1.426 -0.940; C 1.255 2.378 -2.007; H 3.485 -0.611 1.541; H 2.024 -0.970 2.456; H 2.772 0.617 2.599; H 3.517 2.619 -0.760; H 3.531 2.339 0.991; H 4.200 1.127 -0.089; H 2.061 2.133 -2.709; H 0.325 2.384 -2.574; H 1.421 3.400 -1.646"}}, {"species": "HMe-amd", "name": "N,N'-dimethylacetamidine", "formula": "C4H10N2", "smiles": "CN=C(C)NC", "spin": "singlet"}], "notes_on_the_results": {"doubts": ["ωB97M-V's reaction energy is 39 kJ/mol below CCSD(T)'s 100 (both electronic), so the main value is unsure.", "The reaction energy by ωB97M(2) lies 50 kJ/mol outside the range of ωB97M-V, PBE0-D3(BJ) and r²SCAN-D4. Either side may be wrong, as where one determinant describes a species badly.", "In ωB97M-V, the saddle is a mixture of spins (⟨S²⟩ is 0.54, against 0.00 for a pure singlet), and its energy isn't corrected for that."]}, "run_times": ["search over shapes, conformers and spins, with the learned potential OrbMol-v2, 4 runs (3 to 31 atoms): 13 to 614 s each on 4 vCPUs (AMD EPYC).", "PBE0-D3(BJ) relaxations and vibrations, in the DFT code (31 atoms): 2,278 s on 16 vCPUs (AMD EPYC).", "single points in four functionals, with PBE0's charges and bond orders, in the DFT code, 3 runs (31 to 34 atoms): 513 to 1,135 s each on 16 vCPUs (AMD EPYC, Intel Xeon).", "PBE0-D3(BJ) relaxations and vibrations, in the DFT code, 2 runs (3 to 16 atoms): 7 to 44 s each on 4 vCPUs (AMD EPYC).", "single points in four functionals, with PBE0's charges and bond orders, in the DFT code, 2 runs (3 to 16 atoms): 13 to 51 s each on 4 vCPUs (AMD EPYC).", "PBE0-D3(BJ) relaxations and vibrations, in the DFT code (18 atoms): 817 s on 8 vCPUs (AMD EPYC).", "single points in four functionals, with PBE0's charges and bond orders, in the DFT code, 2 runs (18 atoms): 347 to 877 s each on 8 vCPUs (AMD EPYC, Intel Xeon).", "CCSD(T) in a triple-zeta basis, and MP2 in a quadruple-zeta one, in the DFT code, 3 runs (18 to 34 atoms): 79 to 110 s each on one H200.", "CCSD(T) in a triple-zeta basis, and MP2 in a quadruple-zeta one, in the DFT code (3 atoms): 3 s on 4 vCPUs (AMD EPYC).", "CCSD(T) in a triple-zeta basis, and MP2 in a quadruple-zeta one, in the DFT code (16 atoms): 42 s on 16 vCPUs (AMD EPYC).", "search for the saddle point, with the learned potential OrbMol-v2 (34 atoms): 1,176 s on 4 vCPUs (AMD EPYC).", "PBE0-D3(BJ) saddle search and vibrations, in the DFT code (34 atoms): 878 s on 16 vCPUs (AMD EPYC)."]}